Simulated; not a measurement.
{"formula": "LaSe2", "space_group": "P2_1/c", "property": "point defect", "of": {"defect": "P on Se's site", "site": ["Se", "4e", 0.4978, 0.6762, 0.384]}, "method": {"name": "HSE06 supercell at one k-point, with the atoms held where r²SCAN+rVV10 left them after a search in PBEsol, and corrected for its size", "program": "VASP 6.6.1, with our DFT code for the band gap and the permittivities, and pydefect 0.10.1 for the correction", "known_error": "Only two deep acceptors' levels were checked, which were 0.06 and 0.13 eV deeper than measured."}, "notes": ["Only the nearest neighbours are listed, so longer bonds may be left out.", "A shallow level's depth isn't the hybrid's own, since the model takes its mass and permittivity from the study in r²SCAN."], "caution": "Some of these results are doubtful; see the notes after them.", "structure": {"cell": {"a": 8.585, "b": 4.262, "c": 8.516, "beta": 90.16}, "sites": [["La", "4e", 0.2236, 0.2211, 0.3727], ["Se", "4e", 0.1344, 0.7418, 0.1253], ["Se", "4e", 0.4978, 0.6762, 0.384]], "relaxed_in": "r²SCAN+rVV10", "starting_structure": "a calculated one from the Materials Project"}, "values": {"host_band_gap_eV": 0.68, "stable_charges": [0, -1], "transition_levels": [{"charges": "0/-1", "above_valence_band_eV": 0.0, "below_conduction_band_eV": 0.68, "kind": "shallow acceptor"}]}, "ground_state": {"method": "r²SCAN+rVV10", "program": "our DFT code", "energy_above_hull_meV_per_atom": 0, "magnetic_order": "none"}, "notes_on_the_results": {"notes": ["Charges from +1 to −1 were calculated, in a supercell of 48 atoms whose images lie 12.0 Å apart. There, at one mean-value k-point, away from Γ, VASP relaxed nine defect structures with PBEsol, and then, with r²SCAN+rVV10, the best at each charge that the defect held. A relaxation stops, often at its first step in the second functional, once it is predicted to gain under 4 meV more in the first or 8 meV in the second, and that gain is counted. One that runs out of steps may have up to 50 meV left. The size correction (after Kumagai and Oba) uses a static permittivity of 17 to 41 by axis. Of two sites it is on the one that is lowest at a charge of −1, by 1.55 eV in PBEsol. Its other charges were started only there, and on another site its levels may differ.", "VASP then ran HSE06 on two of the defect's structures and on the perfect cell, with the atoms held. Those are the states that were stable in r²SCAN or might become so, and the hybrid hasn't tested any other charge. The valence-band top is the perfect cell's highest level, moved by r²SCAN's step from its k-point to the true top, and the gap of 0.7 eV is HSE06's by our DFT code.", "As the Fermi level rises through the gap, the defect's charge goes from 0 to −1. (0/−1) is shallow: no deeper state of its hole was found, and a hydrogen-like model with a calculated band mass of 0.32 free-electron masses binds it by under 0.01 eV. No positive state was found to be stable in the gap.", "Counting from the valence-band top, the study from r²SCAN+rVV10's energies, in the same gap, has (0/−1) shallow, under 0.01 eV from the valence-band top by a hydrogen-like model.", "At a charge of −1, it has 2 Se at 2.35 to 2.42 Å, where Se had 1 Se at 2.48 Å.", "In HSE06 some of the charge is in a band at a charge of 0, so that state is left out.", "Much of the conduction-band bottom lies on La, whose 4f levels r²SCAN+rVV10 misplaces, so the defect's levels are less sure than usual.", "These further numbers aren't settled. A state at a charge of 0 isn't counted, since some of the charge is in a band. If it is counted, then by HSE06's own states, at 0 and −1, (0/−1) lies 0.07 eV inside the valence band. The energy of so spread a hole depends on the cell. At its one k-point, the perfect crystal's highest filled level lies 0.39 eV below the valence-band top, and the hole gains up to 0.10 eV by exchange with itself.", "The remaining notes are on the crystal's structure and ground state.", "In r²SCAN+rVV10, a gap as narrow as this crystal's is often half the real one, or less."]}, "run_times": {"this_property": ["Our DFT code, r²SCAN single point, 2 runs (12 atoms): 10 s (36 k-points) and 18 s (108 k-points) on 4 vCPUs (AMD EPYC).", "Our DFT code, r²SCAN single point with band energies (12 atoms, 72 k-points, bands at 147 k-points): 20 s on 16 vCPUs (AMD EPYC).", "Our DFT code, r²SCAN single point with band energies, 3 runs (12 atoms, 72 k-points): from 13 s (bands at 4 k-points) to 19 s (bands at 31 k-points) on 4 vCPUs (AMD EPYC), summing to 49 s.", "Our DFT code, HSE06 single point with band energies (12 atoms, 72 k-points, bands at 2 k-points): 6.6 min on 16 vCPUs (AMD EPYC).", "Our DFT code, r²SCAN DFPT Γ-point phonons, permittivity and Born charges with their ground state (12 atoms, 72 k-points, 270-point k-mesh for the density and further k-points of its own for the field's response): 4.4 min on 16 vCPUs (AMD EPYC).", "pydefect, finite-size charge corrections, 17 runs: 2 to 3 s each on 4 vCPUs, summing to 36 s.", "Its runs, timed or not, include those on the perfect crystal, and the semilocal search for the defect's structures."]}}